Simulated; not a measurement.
{"formula": "C12H20Cl2N2OPt", "space_group": "P-1", "property": "effective masses", "method": {"name": "r²SCAN+rVV10 without spin–orbit coupling or phonons, as the bare bands' conductivity masses, averaged over each edge's carriers at 300 K", "program": "The DFT code and BoltzTraP2 26.3.1"}, "notes": ["A carrier's mass is the harmonic mean over directions.", "The distance to the next band is the least at one k-point, among the states within 0.1 eV of the edge.", "A density-of-states mass gives the effective density of states at 300 K, and can lie under the conductivity mass where a band isn't parabolic.", "Spin–orbit coupling on its heavy atoms can change the masses markedly.", "Values are capped at 50 mₑ. A heavier mass is only rough, and the interpolation's noise can make it far too light.", "Coordinates of k are in the reciprocal axes of the conventional cell.", "The remaining notes are on the crystal's structure and ground state.", "In a crystal of molecules, the gap in r²SCAN+rVV10 was typically 35 to 45% narrower than by G₀W₀ in our tests.", "With spin–orbit coupling a gap in r²SCAN+rVV10 is usually too narrow, so it needn't be nearer the real one than the gap without."], "values": {"electron_mass_mₑ": 5.2, "electron_masses_by_direction_mₑ": {"at 2° from a": 1.8, "at 22° from [011]": 49, "at 8° from [01−1]": "over 50"}, "electron_density_of_states_mass_mₑ": 6.6, "effective_density_of_conduction_states_at_300_K_per_cm3": 4.2e+20, "conduction_bottom_at": "zone-boundary point k = (0.5, −0.5, 0.5)", "distance_to_the_next_conduction_band_eV": 0.03, "hole_mass_mₑ": 36, "hole_masses_by_direction_mₑ": {"at 11° from the normal to the bc plane": 27, "at 22° from [01−1]": 34, "at 6° from [011]": "over 50"}, "hole_density_of_states_mass_mₑ": 16, "effective_density_of_valence_states_at_300_K_per_cm3": 1.6e+21, "valence_top_at": "zone-boundary point k = (0.5, −0.5, 0)", "distance_to_the_next_valence_band_eV": 0.0}, "structure": {"cell": {"a": 6.347, "b": 9.827, "c": 12.466, "alpha": 107.55, "beta": 91.68, "gamma": 107.69}, "sites": [["N", "2i", 0.2072, 0.1517, 0.2827], ["N", "2i", 0.2775, 0.2107, 0.0669], ["H", "2i", 0.0264, 0.4582, 0.2515], ["H", "2i", 0.0351, -0.0006, 0.6621], ["H", "2i", 0.0728, 0.2818, 0.408], ["H", "2i", 0.1096, 0.511, 0.6246], ["H", "2i", 0.12, 0.9167, 0.2381], ["H", "2i", 0.1605, 0.6164, 0.3746], ["H", "2i", 0.1356, 0.4249, 0.0345], ["H", "2i", 0.1588, 0.1516, 0.5477], ["H", "2i", 0.2155, 0.9133, 0.4335], ["H", "2i", 0.2128, 0.1797, 0.9836], ["H", "2i", 0.2978, 0.3863, 0.3535], ["H", "2i", 0.298, 0.2001, 0.7691], ["H", "2i", 0.3366, 0.7018, 0.1119], ["H", "2i", 0.361, 0.1579, 0.2569], ["H", "2i", 0.33, 0.6561, 0.8046], ["H", "2i", 0.383, 0.1499, 0.068], ["H", "2i", 0.4111, 0.3989, 0.5517], ["H", "2i", 0.4485, 0.0158, 0.3847], ["H", "2i", 0.4345, 0.1628, 0.5828], ["H", "2i", 0.4352, 0.688, 0.5464], ["Pt", "2i", 0.0039, 0.1493, 0.1487], ["C", "2i", -0.0003, 0.4552, 0.676], ["C", "2i", 0.1317, 0.011, 0.3143], ["C", "2i", 0.2382, 0.2888, 0.3827], ["C", "2i", 0.2868, 0.0166, 0.4121], ["C", "2i", 0.296, 0.4694, 0.0871], ["C", "2i", 0.2915, 0.4204, 0.7771], ["C", "2i", 0.3176, 0.1566, 0.5142], ["C", "2i", 0.3932, 0.3716, 0.1117], ["C", "2i", 0.3981, 0.2983, 0.48], ["C", "2i", 0.4089, 0.6237, 0.1311], ["C", "2i", 0.3856, 0.3205, 0.8022], ["C", "2i", 0.4026, 0.576, 0.8197], ["O", "2i", 0.0898, 0.3572, 0.7111], ["Cl", "2i", 0.216, 0.8536, 0.0036], ["Cl", "2i", 0.305, 0.906, 0.7589]], "relaxed_in": "r²SCAN+rVV10", "starting_structure": "a measured one from the Crystallography Open Database"}, "ground_state": {"method": "r²SCAN+rVV10", "program": "dft", "energy_above_hull_meV_per_atom": 163, "magnetic_order": "none"}, "notes_on_the_results": {"notes": ["Electrons, whose edge lies at the zone-boundary point k = (0.5, −0.5, 0.5): 1.83 mₑ at 2° from a, 49.0 at 22° from [011] and 85 at 8° from [01−1], with a harmonic mean of 5.18. Their density-of-states mass, with all bands and valleys, is 6.58 mₑ. At the edge's own wavevector, the next band lies 0.12 eV higher. Among the states within 0.1 eV of the edge, that vertical distance falls to about 0.03 eV.", "The valence band comes within 0.02 eV of its top at the zone-boundary point k = (0.5, −0.5, 0.5) too.", "Holes, whose edge lies at the zone-boundary point k = (0.5, −0.5, 0): 26.9 mₑ at 11° from the normal to the bc plane, 33.8 at 22° from [01−1] and 63 at 6° from [011], with a harmonic mean of 36.3. Their band comes within 0.02 eV of that edge at the zone-boundary point k = (0.5, −0.5, 0.5), where the gap counts as direct. Their density-of-states mass, with all bands and valleys, is 16.2 mₑ. At the edge's own wavevector, the next band lies 0.05 eV lower. Among the states within 0.1 eV of the edge, that vertical distance falls to zero."], "on_the_method": {"known_error": "We have no test on crystals of molecules or on bands as narrow as its electrons' and holes', whose masses depend strongly on the functional, and whose real carriers often hop as small polarons."}}, "run_times": {"this_property": ["r²SCAN+rVV10 single point with band energies, 4 runs (76 atoms, 18 k-points): from 30 s (bands at 53 k-points) to 2.1 min (bands at 291 k-points) on 16 vCPUs, summing to 4.7 min.", "BoltzTraP2, band interpolation and Boltzmann transport (76 atoms, 9 bands, 312 irreducible k-points): 4 s on 4 vCPUs (AMD EPYC).", "Together these used 75 vCPU-minutes."]}}